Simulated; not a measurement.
{"molecule": "Zr(vinyl)Cl3", "what": "The cross section and rate for the ionisation of trichloro(vinyl)zirconium by electrons, with its polarisability, in the gas", "formula": "C2H3Cl3Zr", "ligands": {"vinyl": "vinyl"}, "about": "Each species is calculated as one molecule in vacuum, in its lowest form found. Molecules are chosen to fill series, and some have never been made.", "note": "Zr(vinyl)Cl3 has 1 further Zr–C contact at a bonding distance (2.60 Å).", "series": ["The ions of M(vinyl)Cl3, in the gas", "The ions of ZrCl3X, in the gas", "The ions of Zr(vinyl)X3, in the gas", "The ions of Zr(vinyl)₄₋ₙClₙ, in the gas"], "method": {"structure": "The lowest form found of the neutral, a singlet, from starts that the learned potential OrbMol-v2 proposed. It was relaxed in ωB97X-D3(BJ), in PySCF.", "cross_section": "The binary-encounter-Bethe (BEB) model of Kim and Rudd (Phys. Rev. A 50, 3954), a formula with no fitted constant, on the binding and kinetic energies of Hartree–Fock orbitals from PySCF 2.15.1. Those are in def2-TZVP. The level with the largest share (95%) of the orbital that ωB97X-D3(BJ)'s ion lacks is moved to ωB97M-V's vertical ionisation energy, as is any that lies above that, and the others keep Hartree–Fock's energies, which are often too deep. The rates depend strongly on those levels, so they're rougher than the peak. It's the total over all the ions that a collision gives, but leaves out excitation followed by autoionisation. Orbitals of like energies are listed together. Atoms beyond Ne have that basis uncontracted, and SBKJC core potentials, after Huo and Kim (Chem. Phys. Lett. 319, 576). Ionisation from those cores is left out.", "on_G₀W₀'s_levels": "The same sum, on ωB97X-D3(BJ)'s orbitals in that basis, with their binding energies from PySCF's G₀W₀ (density-fitted, by analytic continuation), and with no level moved. Each estimates a band of the photoelectron spectrum, without spin–orbit coupling, though beyond about 20 eV a real band often breaks up into satellites. Levels that DFT puts deeper than 40 eV only keep DFT's energies, and are marked so. A level's make-up is Löwdin's, in the free atoms' orbitals.", "dipole_and_polarisability": "ωB97M-V without its VV10 term, in PySCF, with all electrons in x2c-TZVPPall and diffuse functions. The polarisability is the electronic part alone, from the dipole in small static fields."}, "checks_against_measurements": ["On 1 measured peak cross section of a transition metal's compound, BEB on Hartree–Fock's levels is off by 0.30 Å² (2.0%), but that is too few to judge. BEB on G₀W₀'s levels is off by 9.7%.", "The rates, and the cross sections away from the peak, aren't checked.", "On 23 measured first photoelectron bands of transition metals' compounds (mostly closed shells), G₀W₀ is off by a mean of 0.25 eV (2.6%) and at most 0.7 eV, which passes the limit of 5% that was set beforehand. Their deeper levels aren't checked.", "On 16 measured polarisabilities (of hydrides, halides, three metallocenes and OsO4), ωB97M-V is off by a mean of 0.31 Å³ (3.6%), which passes the limit of 6% that was set beforehand, as do its trends. It had no case like this one, so this counts as unchecked."], "vertical_ionisation_energy_eV": {"ωB97M-V": 10.58, "PBE0-D3(BJ)": 10.3, "r²SCAN-D4": 10.05, "B2GP-PLYP-D3(BJ)": 10.5, "CCSD(T)": 10.53}, "Hartree–Fock_orbitals_[binding_eV,kinetic_eV,electrons]": [[11.5, 26.2, 2], [11.8, 32.6, 2, "moved to the ionisation energy"], [12.5, 23.5, 2], [12.9, 23.0, 4], [13.4, 22.6, 4], [13.6, 21.8, 2], [14.1, 25.8, 6], [16.5, 31.6, 2], [18.5, 27.7, 2], [22.1, 33.6, 2], [29.1, 16.5, 2], [29.1, 28.2, 2], [29.3, 22.5, 4], [43.5, 40.4, 6], [70.9, 27.8, 2], [306.7, 435.9, 4]], "BEB_cross_section_Å²": {"12 eV": 0.215, "15 eV": 1.99, "20 eV": 6.22, "30 eV": 11.8, "50 eV": 16.3, "70 eV": 17.2, "100 eV": 16.7, "200 eV": 13.1, "500 eV": 7.6, "1000 eV": 4.58}, "its_peak": {"eV": 73, "Å²": 17.2}, "BEB_rate_coefficient_for_Maxwellian_electrons_m³_per_s": {"kT = 2 eV": {"value": 2.7e-16, "with_the_methods'_highest_and_lowest_ionisation_energies": [2.7e-16, 3e-16]}, "kT = 3 eV": {"value": 2.8e-15, "with_the_methods'_highest_and_lowest_ionisation_energies": [2.8e-15, 2.9e-15]}, "kT = 5 eV": {"value": 2.1e-14, "with_the_methods'_highest_and_lowest_ionisation_energies": [2.1e-14, 2.1e-14]}, "kT = 10 eV": {"value": 1.2e-13, "with_the_methods'_highest_and_lowest_ionisation_energies": [1.2e-13, 1.2e-13]}}, "on_G₀W₀'s_levels": {"G₀W₀_levels_[binding_eV,kinetic_eV,electrons,make-up]": [[10.8, 33.3, 2, "46% C 2p, 24% Cl 3p"], [11.2, 27.3, 2, "57% C 2p, 41% Cl 3p"], [11.7, 23.9, 2, "99% Cl 3p"], [12.1, 23.5, 4, "84% Cl 3p"], [12.4, 22.9, 4, "82% Cl 3p"], [12.7, 22.9, 2, "67% Cl 3p"], [13.1, 26.1, 6, "81% Cl 3p"], [15.1, 32.0, 2, "58% C 2p, 31% H 1s"], [16.9, 28.2, 2, "65% C 2p, 26% H 1s"], [19.8, 34.5, 2, "32% C 2p, 31% H 1s"], [24.3, 16.6, 4, "91% Cl 3s"], [24.7, 19.7, 2, "70% Cl 3s"], [25.0, 37.4, 2, "51% C 2s"], [38.3, 40.3, 6, "96% Zr 4p"], [62.4, 27.9, 2, "96% Zr 4s", "DFT's"], [280.6, 435.4, 4, "99% C 1s", "DFT's"]], "BEB_cross_section_Å²": {"12 eV": 0.252, "15 eV": 2.95, "20 eV": 7.72, "30 eV": 14.0, "50 eV": 18.7, "70 eV": 19.5, "100 eV": 18.8, "200 eV": 14.5, "500 eV": 8.38, "1000 eV": 5.04}, "its_peak": {"eV": 70, "Å²": 19.5}, "BEB_rate_coefficient_for_Maxwellian_electrons_m³_per_s": {"kT = 2 eV": 3.8e-16, "kT = 3 eV": 3.7e-15, "kT = 5 eV": 2.6e-14, "kT = 10 eV": 1.4e-13}, "agreement": "Its first level, at 10.77 eV, is 2% above ωB97M-V's vertical ionisation energy. Its peak is 14% above that on Hartree–Fock's levels, and its rate at kT = 3 eV is 33% above theirs."}, "in_ωB97M-V": {"dipole_moment_D": 3.11, "mean_polarisability_Å³": 15.8}, "atoms_in_ωB97X-D3(BJ)_Å": "Zr 0.000 0.000 0.000; C 1.835 -1.754 0.566; C 0.528 -1.929 0.766; H 2.247 -0.823 0.134; H 2.623 -2.468 0.793; H 0.144 -2.849 1.191; Cl 0.625 0.186 -2.247; Cl -2.313 0.162 0.142; Cl 0.942 1.686 1.321", "run_times": ["ωB97X-D3(BJ) relaxations of a neutral species, with its vibrations, and its single points in four functionals and with spin–orbit coupling, and its ions at that structure, its Hartree–Fock orbitals and its dipole in small fields, in PySCF (9 atoms): 852 s on 8 vCPUs (AMD EPYC).", "ωB97X-D3(BJ) single points of a neutral and its cation, with the neutral's Hartree–Fock orbitals and G0W0 levels, in PySCF (9 atoms): 159 s on 4 vCPUs (Intel Xeon)."]}